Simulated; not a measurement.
{"material": "amorphous As₃₉Ge₃₀Te₃₁", "family": "selector and phase-change alloys", "design": {"base": "Ge", "second": "As", "second_percent": 39, "third": "Te", "third_percent": 31, "fourth": null, "fourth_percent": 0}, "nominal_atomic_percent": {"As": 39.0, "Ge": 30.0, "Te": 31.0}, "method": "One cell of this glass, which learned potentials quenched from the melt and DFT then relaxed. One cell's values scatter about the glass's. The melts were cooled under a load, which was chosen to bring six trial glasses near their measured densities. So fast a quench leaves more disorder than a real glass has, and the composition may really crystallise or unmix. VASP then calculated the cells in r²SCAN+rVV10 at one k-point, without spin. A cell counts as relaxed if no force is over 0.15 eV/Å. A learned potential proposes how the ions follow a strain or a field, and directions in which it slides are pinned. That can leave one cell's modulus a fifth too high. The moduli are Voigt's averages, an upper bound. Neighbours are counted within 0.4 Å of the sum of their covalent radii but not across four-membered rings, and their means are over the atoms. The mean bond length averages each kind of bond's median. The formation energy is from the elements' crystals and molecules, whose runs had their own cutoff and k-meshes, with no correction. The electrons' responses are plain r²SCAN's. The spectrum is of independent electrons on a finer mesh, with the empty bands raised by HSE06's shift. Tauc's line is fitted where α is 100,000 to 400,000 per cm. The index is at 1550 nm, from that spectrum alone. The index leaves out the defects' absorption, below the Tauc gap or under 0.25 eV in r²SCAN. A nearly gapless cell's index can be a fifth from the others'.", "check_against_measurements": {"summary": "Against measurements on chalcogenide films and glasses, this method's mean error, and its root-mean-square error in a change, were: density 3% low and 4% (32 cases, and 1 with no value); Young's modulus 14% low and 20% (32 cases); index 7% high and 11% (18 cases); dielectric constant κ 4% high and 24% (8 cases, and 2 with no value); Tauc gap 22% low and 29% (27 cases). Over amorphous materials of all sorts, they were 1% high and 2% for 50 bond lengths, and 1% high and 13% for 53 coordination numbers. Between like materials the Tauc gap did no better than predicting no change. There were too few cases to judge dielectric constant κ. No formation energy or thermal conductivity was compared.", "properties": {"density": {"bar": "met", "least_change_taken_as_resolved": "10%"}, "Young's modulus": {"bar": "missed, with an error in a change of 20%, against a bar of 13% and 44% for predicting no change", "least_change_taken_as_resolved": "22%"}, "refractive index": {"bar": "missed, with an error in a change of 11%, against a bar of 3.5% and 22% for predicting no change", "least_change_taken_as_resolved": "13%"}, "mean bond length": {"bar": "missed, with an error in a change of 2.7% among films, against a bar of 2% and 22% for predicting no change", "least_change_taken_as_resolved": "4%"}, "mean coordination number": {"bar": "missed, with an error in a change of 13% (15% among films), against a bar of 10% and 69% for predicting no change", "least_change_taken_as_resolved": "17%"}}, "failed": {"Tauc gap, between like materials": "an error in a change of 29%, against a bar of 9% and 24% for predicting no change"}}, "atoms_in_the_cell": {"As": 40, "Ge": 31, "Te": 32}, "density_g_per_cm3": 5.236, "youngs_modulus_gpa": 30.965, "mean_coordination": 2.99, "mean_bond_length_angstrom": 2.553, "formation_energy_ev_per_atom": 0.07, "bulk_modulus_gpa": 22.338, "shear_modulus_gpa": 12.201, "failures": [], "structure_from_the_learned_potential": {"cubic_cell_side_angstrom": 14.407, "positions_angstrom": {"As": [[8.386, 0.713, 7.207], [2.549, 11.428, 9.332], [14.269, 13.793, 8.427], [3.858, 3.913, 10.521], [2.539, 9.032, 9.902], [14.021, 0.508, 12.967], [7.728, 4.193, 8.899], [4.542, 13.661, 8.082], [7.217, 7.552, 6.82], [13.19, 5.314, 13.271], [14.397, 7.094, 0.129], [1.204, 1.305, 9.559], [12.344, 3.405, 0.214], [10.12, 4.672, 5.728], [7.134, 9.715, 12.217], [12.969, 7.383, 11.044], [13.474, 3.05, 2.397], [4.909, 8.874, 8.956], [0.247, 12.004, 10.08], [4.636, 11.581, 11.511], [2.737, 0.671, 11.377], [12.923, 9.074, 9.195], [0.549, 5.623, 8.879], [12.151, 5.964, 3.062], [13.718, 9.504, 5.402], [2.777, 11.607, 13.115], [13.897, 8.876, 12.856], [4.641, 1.566, 7.239], [2.119, 5.671, 10.831], [9.526, 3.511, 2.802], [12.644, 8.007, 1.688], [4.886, 6.847, 7.515], [10.731, 4.999, 1.229], [10.001, 6.591, 4.18], [13.992, 2.304, 11.134], [2.323, 11.217, 6.861], [1.525, 8.91, 6.325], [4.184, 8.829, 4.849], [0.23, 0.874, 2.179], [11.56, 1.166, 5.457]], "Ge": [[4.314, 0.644, 2.7], [10.954, 14.344, 1.803], [2.935, 2.841, 8.522], [9.156, 8.564, 13.168], [11.412, 1.94, 3.136], [5.563, 5.256, 9.314], [6.97, 13.164, 7.836], [8.273, 11.674, 13.246], [11.299, 7.707, 7.911], [11.83, 13.575, 9.087], [6.422, 7.911, 4.502], [1.128, 0.64, 4.614], [7.609, 5.19, 12.984], [4.606, 10.237, 6.855], [11.786, 13.1, 5.141], [5.93, 10.389, 1.67], [7.867, 5.163, 6.652], [0.093, 8.48, 3.267], [5.925, 8.766, 14.173], [4.053, 10.753, 3.296], [3.421, 7.699, 2.33], [1.486, 1.279, 0.061], [1.24, 13.253, 11.965], [10.485, 7.157, 11.554], [8.92, 13.37, 11.381], [4.651, 13.857, 10.513], [1.982, 9.297, 12.403], [0.679, 8.099, 8.488], [8.12, 2.162, 1.286], [0.743, 4.192, 12.266], [6.733, 1.998, 8.502]], "Te": [[6.8, 11.395, 5.958], [3.776, 14.393, 0.217], [11.935, 5.222, 7.525], [2.017, 4.635, 6.899], [1.459, 6.25, 3.406], [10.131, 1.189, 9.108], [1.802, 10.114, 1.982], [2.243, 3.736, 14.327], [9.204, 7.89, 9.428], [9.867, 12.624, 3.429], [5.891, 4.058, 5.376], [5.88, 5.71, 3.141], [2.831, 2.572, 3.674], [6.287, 3.31, 14.24], [10.83, 11.942, 7.268], [11.531, 12.406, 11.378], [10.361, 8.716, 5.662], [10.355, 10.468, 0.021], [3.553, 7.547, 13.827], [13.832, 2.321, 6.026], [14.163, 12.025, 4.705], [6.851, 12.63, 0.82], [7.885, 11.618, 9.645], [7.961, 9.412, 3.021], [3.574, 13.15, 4.351], [9.557, 0.615, 14.128], [9.959, 4.617, 12.026], [6.85, 0.935, 3.24], [13.225, 13.245, 1.203], [6.219, 6.702, 11.356], [6.541, 1.197, 10.999], [7.923, 6.956, 0.551]]}}, "structure_relaxed_by_dft": {"cubic_cell_side_angstrom": 14.357, "positions_angstrom": {"As": [[8.392, 0.718, 7.135], [2.574, 11.432, 9.297], [14.215, 13.798, 8.397], [3.848, 3.864, 10.442], [2.482, 9.067, 9.879], [13.994, 0.578, 13.015], [7.719, 4.188, 8.848], [4.536, 13.62, 8.028], [7.187, 7.52, 6.755], [13.148, 5.313, 13.205], [14.208, 7.162, 0.139], [1.134, 1.375, 9.531], [12.529, 3.236, 0.115], [10.04, 4.55, 5.7], [7.064, 9.518, 12.344], [12.883, 7.32, 10.992], [13.579, 2.989, 2.338], [4.91, 8.925, 9.005], [0.251, 11.993, 10.03], [4.569, 11.6, 11.617], [2.672, 0.684, 11.285], [12.786, 9.055, 9.19], [0.522, 5.63, 8.807], [12.117, 5.907, 2.97], [13.613, 9.687, 5.411], [2.633, 11.586, 13.136], [13.53, 8.89, 12.783], [4.616, 1.547, 7.15], [2.175, 5.695, 10.698], [9.622, 3.487, 2.699], [12.443, 8.029, 1.719], [4.882, 6.884, 7.622], [10.849, 4.853, 1.024], [9.928, 6.438, 4.095], [13.915, 2.371, 11.158], [2.341, 11.223, 6.81], [1.441, 8.973, 6.302], [4.111, 8.816, 4.776], [0.432, 0.832, 2.215], [11.518, 1.23, 5.461]], "Ge": [[4.437, 0.638, 2.699], [11.058, 14.219, 1.792], [2.915, 2.86, 8.413], [9.1, 8.371, 13.242], [11.49, 1.898, 3.103], [5.592, 5.261, 9.372], [6.985, 13.108, 7.785], [8.217, 11.551, 13.203], [11.18, 7.641, 7.908], [11.768, 13.619, 9.14], [6.314, 7.826, 4.442], [1.212, 0.69, 4.702], [7.767, 5.003, 13.058], [4.617, 10.189, 6.8], [11.733, 13.122, 5.166], [5.834, 10.335, 1.485], [7.783, 5.123, 6.585], [14.345, 8.61, 3.255], [5.796, 8.386, 14.237], [4.067, 10.766, 3.246], [3.251, 7.834, 2.042], [1.645, 1.287, 0.056], [1.183, 13.248, 11.944], [10.408, 7.045, 11.531], [8.826, 13.298, 11.441], [4.622, 13.825, 10.487], [1.641, 9.373, 12.305], [0.625, 8.131, 8.462], [8.22, 2.054, 1.274], [0.797, 4.273, 12.2], [6.7, 2.008, 8.431]], "Te": [[6.821, 11.323, 5.891], [3.951, 14.287, 0.199], [11.794, 5.145, 7.543], [2.016, 4.719, 6.822], [1.344, 6.369, 3.284], [10.123, 1.328, 9.033], [1.725, 10.228, 1.955], [2.32, 3.782, 14.242], [9.112, 7.961, 9.458], [9.9, 12.511, 3.394], [5.753, 4.017, 5.375], [5.757, 5.615, 3.119], [2.914, 2.584, 3.627], [6.357, 3.106, 14.188], [10.866, 11.935, 7.329], [11.435, 12.331, 11.369], [10.359, 8.545, 5.575], [10.303, 10.353, 0.036], [3.165, 7.618, 13.584], [13.789, 2.408, 5.999], [14.187, 12.197, 4.859], [6.957, 12.603, 0.88], [7.673, 11.572, 9.695], [7.834, 9.309, 2.922], [3.662, 13.126, 4.37], [9.718, 0.59, 14.035], [9.988, 4.431, 11.813], [6.976, 0.944, 3.298], [13.347, 13.143, 1.221], [6.057, 6.434, 11.663], [6.448, 1.32, 10.939], [8.219, 6.678, 0.711]]}}, "run_times": ["melt and quench on a learned NEP in LAMMPS, and an anneal on PET-MAD-S 1.6, 6 runs (97 to 103 atoms): 787 to 940 s each on 4 vCPUs (Intel Xeon).", "r²SCAN+rVV10 relaxation in VASP, 6 runs (97 to 103 atoms): 391 to 765 s each on 16 vCPUs (AMD EPYC, Intel Xeon).", "r²SCAN response to a field in VASP, 3 runs (97 to 103 atoms): 1,780 to 2,891 s each on 16 vCPUs (AMD EPYC, Intel Xeon).", "r²SCAN+rVV10 force constants in VASP, 3 runs (97 to 103 atoms): 829 to 911 s each on 16 vCPUs (AMD EPYC).", "r²SCAN+rVV10 elastic constants in VASP, 6 runs (97 to 103 atoms): 825 to 1,543 s each on 16 vCPUs (AMD EPYC, Intel Xeon).", "HSE06 levels in VASP, 4 runs (97 to 103 atoms): 139 to 246 s each on 16 vCPUs (AMD EPYC, Intel Xeon).", "r²SCAN optical spectrum in VASP, 4 runs (97 to 103 atoms): 341 to 645 s each on 16 vCPUs (AMD EPYC, Intel Xeon).", "r²SCAN response to a field in VASP, with no result: 8,187 s on 16 vCPUs (AMD EPYC)."]}